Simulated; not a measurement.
{"material": "amorphous Nb₀.₈Ge₀.₂O₂.₄ on 4H-SiC", "family": "amorphous insulators on GaN and silicon carbide", "design": {"channel": "4H-SiC", "host": "Nb", "guest": "Ge", "share": 0.2, "nitrogen": 0}, "what": "one cell of amorphous Nb₀.₈Ge₀.₂O₂.₄", "formula": "Nb24Ge6O72", "method": "Quenched from the melt with the learned potential PET-MAD, which also gave the vibrations, and relaxed with its cell in r²SCAN (our DFT code). The gap with vibrations is from one snapshot, so its difference from the gap at rest is noisy. A gap is at Γ. It passes over one filled level for every 20 anions, and up to as many empty ones that are spread over fewer than ten atoms. Our DFT code is version 0.2.0, and VASP is version 6.6.1, in our patched build r10. PET-MAD gives forces in two ways, as the gradient of its energy and by a quicker direct prediction, which needn't agree with it. This cell was quenched with the gradient, and the glasses in the method's own check against measurements with the direct forces. The optical permittivity is from r²SCAN in VASP.", "check_against_measurements": {"summary": "Barriers for holes were compared with 18 photoemission values from three groups, mostly of simple oxides on GaN. A change of insulator within one group's values was 0.63 eV off, against 1.03 eV for predicting no change, but among the metal oxides alone it was hardly better than predicting no change. Barriers for electrons failed the same check (1.6 eV off, no better than no change), and oxynitrides, the interface's own dipole and the other properties are unchecked.", "properties": {"barrier for holes": {"bar": "missed, with an error in a change of 0.63 eV, where 0.5 was allowed and predicting no change gives 1.03", "least_change_taken_as_resolved": "0.65 eV"}}, "failed": {"barrier for electrons": "an error in a change of 1.63 eV, against a bar of 0.50 and 1.60 for predicting no change"}}, "known_limit": "Against 12 measured cases on GaN and SiC, ten of this method's conduction edges were within about 0.8 eV, as often high as low. MgO's was about 3 eV too low, and that of an oxide of Al and Ti 1.5 eV too high. So a change in the barrier for electrons between insulators was no better than predicting none.", "caveats": ["By our own rule, a cell is partly crystallised if its cations' strongest Bragg peak is over half a perfect crystal's. Glassy ones have 0.15 to 0.4 of it, and some lie between.", "The hybrid's gaps of these glasses can miss those of real films by about 2 eV either way. Silica's is 9.9 eV against a measured 8.9 (Afanas'ev and Stesmans, 2000), and MgO's barriers on GaN are 2.3 eV for holes and 0.1 for electrons, against a measured 1.2 and 2.8 (Supardan and colleagues, 2019)."], "quench_ps": 14.4, "partly_crystallised": false, "density_g_cm3": 3.911, "optical_permittivity_zz": 3.822, "gap_ev": {"r2scan": 3.442, "hse06": 4.462, "dielectric_dependent_pbe0": 5.329, "dielectric_dependent_pbe0_with_vibrations": 4.999}, "cations": {"Ge": {"anions_around": 4.5, "median_bond_angstrom": 1.765}, "Nb": {"anions_around": 5.292, "median_bond_angstrom": 1.932}}, "largest_force_left_ev_angstrom": 0.049, "structure_from_learned_potential": {"lattice_angstrom": [[11.77, 0.0, 0.0], [0.0, 11.77, 0.0], [0.0, 0.0, 11.77]], "sites_fractional": [["O", 0.7987, 0.7872, 0.1007], ["O", 0.9799, 0.8491, 0.0238], ["O", 0.072, 0.8651, 0.218], ["O", 0.1005, 0.3031, 0.9962], ["Nb", 0.3572, 0.6334, 0.6826], ["O", 0.0678, 0.4356, 0.7881], ["O", 0.8194, 0.0624, 0.4836], ["O", 0.8337, 0.6607, 0.933], ["O", 0.6789, 0.4022, 0.778], ["Nb", 0.0599, 0.9457, 0.9074], ["Ge", 0.0189, 0.4872, 0.6599], ["Nb", 0.0996, 0.7269, 0.5463], ["O", 0.6369, 0.0996, 0.635], ["O", 0.3215, 0.0301, 0.6133], ["Ge", 0.9274, 0.8434, 0.1719], ["O", 0.7567, 0.2874, 0.3135], ["O", 0.6249, 0.8081, 0.6448], ["Nb", 0.0062, 0.4085, 0.9342], ["O", 0.4327, 0.1653, 0.879], ["O", 0.6681, 0.5822, 0.6124], ["O", 0.7606, 0.2125, 0.0492], ["O", 0.1243, 0.9945, 0.7678], ["O", 0.9649, 0.852, 0.5478], ["O", 0.0259, 0.6361, 0.6546], ["Nb", 0.8997, 0.9314, 0.4349], ["O", 0.5146, 0.985, 0.7628], ["Nb", 0.6797, 0.7199, 0.5247], ["Nb", 0.5927, 0.273, 0.3123], ["O", 0.5965, 0.6812, 0.3963], ["O", 0.1271, 0.4237, 0.1936], ["O", 0.9334, 0.8694, 0.8268], ["O", 0.2808, 0.8915, 0.1968], ["O", 0.2581, 0.6209, 0.7874], ["O", 0.9647, 0.6602, 0.1858], ["Nb", 0.8188, 0.8298, 0.9351], ["Ge", 0.8304, 0.3479, 0.4272], ["O", 0.5516, 0.3199, 0.9914], ["Ge", 0.7301, 0.4527, 0.6498], ["Nb", 0.5902, 0.5897, 0.2525], ["Nb", 0.1606, 0.9831, 0.2794], ["O", 0.4018, 0.4822, 0.6195], ["O", 0.4261, 0.041, 0.0667], ["Nb", 0.5344, 0.8259, 0.7847], ["O", 0.0541, 0.6704, 0.4057], ["O", 0.7957, 0.9893, 0.9764], ["Nb", 0.3645, 0.905, 0.5113], ["Nb", 0.409, 0.3323, 0.5679], ["Nb", 0.6984, 0.3181, 0.9209], ["Nb", 0.3357, 0.7363, 0.2414], ["O", 0.7303, 0.8745, 0.467], ["O", 0.2367, 0.6555, 0.5573], ["O", 0.1774, 0.8748, 0.5674], ["O", 0.4893, 0.6699, 0.7728], ["O", 0.1803, 0.1018, 0.1771], ["O", 0.9334, 0.486, 0.0675], ["O", 0.4809, 0.317, 0.4265], ["O", 0.4297, 0.7803, 0.1159], ["O", 0.9405, 0.2627, 0.4744], ["O", 0.6112, 0.1291, 0.3892], ["O", 0.6265, 0.6299, 0.1067], ["O", 0.0911, 0.4173, 0.5516], ["O", 0.6563, 0.1842, 0.8414], ["Nb", 0.1014, 0.2652, 0.4878], ["Ge", 0.1756, 0.0135, 0.6315], ["O", 0.101, 0.1266, 0.5719], ["Nb", 0.4377, 0.207, 0.0323], ["O", 0.7158, 0.3674, 0.5242], ["O", 0.905, 0.4719, 0.3854], ["O", 0.2064, 0.6583, 0.1927], ["O", 0.5103, 0.9472, 0.4823], ["O", 0.2662, 0.9917, 0.397], ["O", 0.1398, 0.257, 0.3378], ["O", 0.8741, 0.3338, 0.8968], ["O", 0.0274, 0.0098, 0.3757], ["O", 0.9837, 0.2111, 0.1534], ["O", 0.3023, 0.263, 0.0812], ["O", 0.2665, 0.2833, 0.542], ["O", 0.4753, 0.2394, 0.6744], ["O", 0.8767, 0.4556, 0.654], ["O", 0.6663, 0.8208, 0.8738], ["Nb", 0.3562, 0.9038, 0.0364], ["Nb", 0.6589, 0.03, 0.5019], ["O", 0.4164, 0.8479, 0.9031], ["O", 0.7257, 0.465, 0.0092], ["O", 0.5934, 0.436, 0.2688], ["O", 0.8753, 0.9961, 0.1875], ["Nb", 0.9003, 0.6283, 0.3485], ["O", 0.1173, 0.5482, 0.9817], ["Nb", 0.869, 0.1011, 0.0673], ["Nb", 0.7918, 0.591, 0.0703], ["O", 0.3451, 0.7854, 0.392], ["Ge", 0.538, 0.132, 0.765], ["O", 0.7713, 0.595, 0.2522], ["O", 0.8822, 0.8099, 0.3179], ["O", 0.203, 0.9153, 0.9767], ["O", 0.8297, 0.6703, 0.484], ["Nb", 0.1307, 0.2576, 0.158], ["O", 0.5267, 0.217, 0.1862], ["O", 0.0031, 0.0793, 0.9654], ["O", 0.4312, 0.6054, 0.257], ["Nb", 0.09, 0.5629, 0.13], ["O", 0.3912, 0.7998, 0.6334]]}, "structure_after_r2scan": {"lattice_angstrom": [[11.969, 0.003, -0.032], [0.003, 11.59, -0.172], [-0.032, -0.172, 11.688]], "sites_fractional": [["O", 0.7987, 0.7931, 0.1018], ["O", 0.9778, 0.8451, 0.0224], ["O", 0.0737, 0.864, 0.2187], ["O", 0.1088, 0.2969, 0.9908], ["Nb", 0.3545, 0.6363, 0.679], ["O", 0.0529, 0.4354, 0.7895], ["O", 0.8186, 0.0656, 0.492], ["O", 0.8312, 0.659, 0.9321], ["O", 0.6925, 0.3985, 0.7802], ["Nb", 0.0565, 0.9402, 0.9069], ["Ge", 0.0168, 0.4887, 0.6588], ["Nb", 0.1002, 0.7265, 0.5446], ["O", 0.6315, 0.1035, 0.6354], ["O", 0.3172, 0.034, 0.62], ["Ge", 0.93, 0.8457, 0.1727], ["O", 0.7593, 0.2824, 0.3087], ["O", 0.6201, 0.8096, 0.6436], ["Nb", 0.0034, 0.3967, 0.9362], ["O", 0.4307, 0.1699, 0.8804], ["O", 0.6729, 0.5793, 0.6148], ["O", 0.7559, 0.2139, 0.0566], ["O", 0.1217, 0.9895, 0.7685], ["O", 0.9675, 0.8553, 0.5545], ["O", 0.0283, 0.6393, 0.6562], ["Nb", 0.9026, 0.9356, 0.4428], ["O", 0.5119, 0.9862, 0.7626], ["Nb", 0.6799, 0.7177, 0.5278], ["Nb", 0.5976, 0.2702, 0.3135], ["O", 0.5978, 0.6789, 0.3981], ["O", 0.125, 0.4242, 0.1975], ["O", 0.9273, 0.8674, 0.826], ["O", 0.2799, 0.8924, 0.1995], ["O", 0.2568, 0.628, 0.7839], ["O", 0.9587, 0.6618, 0.181], ["Nb", 0.8154, 0.8332, 0.9358], ["Ge", 0.8332, 0.3447, 0.4242], ["O", 0.554, 0.3226, 0.9961], ["Ge", 0.7348, 0.4476, 0.6497], ["Nb", 0.5916, 0.5897, 0.2484], ["Nb", 0.1595, 0.9866, 0.2814], ["O", 0.398, 0.482, 0.6153], ["O", 0.4192, 0.044, 0.0667], ["Nb", 0.5324, 0.8267, 0.7868], ["O", 0.0522, 0.6683, 0.4023], ["O", 0.7981, 0.9933, 0.9767], ["Nb", 0.3646, 0.9096, 0.5128], ["Nb", 0.4069, 0.3292, 0.5644], ["Nb", 0.6989, 0.3145, 0.9289], ["Nb", 0.3355, 0.7364, 0.2391], ["O", 0.7328, 0.8732, 0.4714], ["O", 0.2343, 0.6541, 0.5531], ["O", 0.178, 0.8757, 0.5626], ["O", 0.4868, 0.6691, 0.7701], ["O", 0.1754, 0.098, 0.1701], ["O", 0.9368, 0.4835, 0.0649], ["O", 0.4859, 0.3154, 0.4265], ["O", 0.4223, 0.7778, 0.1089], ["O", 0.945, 0.2619, 0.4674], ["O", 0.6187, 0.1239, 0.3858], ["O", 0.6307, 0.6322, 0.1039], ["O", 0.0952, 0.4172, 0.5537], ["O", 0.6523, 0.1806, 0.8452], ["Nb", 0.1029, 0.2628, 0.4859], ["Ge", 0.1734, 0.0147, 0.6337], ["O", 0.0993, 0.1301, 0.5795], ["Nb", 0.4374, 0.2103, 0.0356], ["O", 0.7184, 0.3609, 0.5202], ["O", 0.9028, 0.4707, 0.3785], ["O", 0.2061, 0.6578, 0.1962], ["O", 0.5083, 0.951, 0.4838], ["O", 0.2657, 0.9974, 0.3989], ["O", 0.1418, 0.2499, 0.3349], ["O", 0.8779, 0.3127, 0.9037], ["O", 0.0285, 0.0104, 0.3809], ["O", 0.9857, 0.2192, 0.1481], ["O", 0.3042, 0.2679, 0.0889], ["O", 0.2679, 0.2781, 0.5329], ["O", 0.4715, 0.2429, 0.6763], ["O", 0.8786, 0.457, 0.6341], ["O", 0.6637, 0.8217, 0.8746], ["Nb", 0.349, 0.9043, 0.0351], ["Nb", 0.6594, 0.0282, 0.5034], ["O", 0.4121, 0.8515, 0.9001], ["O", 0.7333, 0.4624, 0.0133], ["O", 0.5988, 0.4348, 0.2664], ["O", 0.8825, 0.0022, 0.1872], ["Nb", 0.8984, 0.6296, 0.3492], ["O", 0.1216, 0.5444, 0.985], ["Nb", 0.8721, 0.109, 0.0712], ["Nb", 0.7964, 0.5961, 0.072], ["O", 0.3453, 0.787, 0.3922], ["Ge", 0.5341, 0.1353, 0.765], ["O", 0.7696, 0.6011, 0.253], ["O", 0.8843, 0.8158, 0.3197], ["O", 0.1981, 0.909, 0.9775], ["O", 0.8304, 0.6714, 0.4855], ["Nb", 0.1357, 0.2583, 0.1537], ["O", 0.5285, 0.2136, 0.1869], ["O", 0.0012, 0.0759, 0.9661], ["O", 0.436, 0.6078, 0.2511], ["Nb", 0.0893, 0.5636, 0.131], ["O", 0.3896, 0.8025, 0.6331]]}, "run_times": ["r²SCAN and HSE06 on the channel's crystal in our DFT code (8 atoms): 8 s on 16 vCPUs (Intel Xeon).", "melt and quench of the insulator on the channel with PET-MAD, 10 runs (282 atoms): 559 to 1,626 s each on 16 vCPUs (AMD EPYC, Intel Xeon).", "r²SCAN relaxation of the stack in our DFT code, 10 runs (378 atoms): 325 to 1,506 s each on 16 vCPUs (Intel Xeon).", "melt, quench and vibrations of the glass with PET-MAD, on its energy's gradient, 6 runs (102 atoms): 2,762 to 3,684 s each on 4 vCPUs (AMD EPYC).", "r²SCAN relaxation of the glass in our DFT code, 6 runs (102 atoms): 316 to 903 s each on 16 vCPUs (AMD EPYC, Intel Xeon).", "levels of the glass in our DFT code, once with HSE06 and twice with dielectric-dependent PBE0, 6 runs (102 atoms): 249 to 845 s each on 16 vCPUs (AMD EPYC, Intel Xeon)."]}